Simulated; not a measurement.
{"formula": "SrPO3F", "space_group": "P2_1/c", "property": "surface energy and band edges", "of": {"face": "(1 0 2)", "termination": "0.5 F (out of SrPO2F), with Sr0.5P0.5O (out of SrPO2F) at 1.47 Å, half a plane of O at 1.76 Å, half a plane of O at 1.98 Å, Sr0.5P0.5OF (out of SrPO2F) at 2.27 Å, SrPO2F0.5 (out of SrPO2F) at 3.76 Å and O at 4.05 Å beneath it as cut"}, "method": {"name": "r²SCAN on a slab", "program": "dft"}, "notes": ["The cut isn't flat, but goes round some atoms.", "The cut breaks 8.4 Sr–F (2.66 to 2.89 Å) and 8.4 Sr–O (2.56 to 2.69 Å) bonds per nm², for the two new faces together.", "The slab is bare and stoichiometric. A learned potential (PET-OMat) chose its cut and starting positions, from which r²SCAN relaxed it, with its middle held.", "The remaining notes are on the crystal's structure and ground state.", "The gap in r²SCAN is typically 20 to 30% too narrow, by our tests."], "caution": "Some of these results are doubtful; see the notes after them.", "structure": {"cell": {"a": 6.707, "b": 7.118, "c": 8.724, "beta": 128.26}, "sites": [["Sr", "4e", 0.1651, 0.1376, 0.271], ["P", "4e", 0.2839, 0.6451, 0.1799], ["O", "4e", 0.1152, 0.6831, 0.6172], ["O", "4e", 0.1985, 0.0136, 0.741], ["O", "4e", 0.3529, 0.5994, 0.0494], ["F", "4e", 0.4419, 0.2042, 0.1224]], "relaxed_in": "r²SCAN", "starting_structure": "a calculated one from the Materials Cloud three-dimensional crystals database, as copied in the data set Massive Atomic Diversity", "slab": {"atoms": 192, "thickness_A": 18.4, "surface_cell": {"a": 7.12, "b": 20.02, "gamma": 90.0}}}, "values": {"surface_energy_J_per_m2": null, "ionisation_energy_eV": null, "electron_affinity_eV": null}, "ground_state": {"method": "r²SCAN", "program": "dft", "energy_above_hull_meV_per_atom": 0, "magnetic_order": "none"}, "notes_on_the_results": {"notes": ["More than 3.5 Å below the face, neighbouring atoms move 0.5 Å against each other as the slab relaxes, so it may no longer be a piece of this crystal. So its figures are unreliable, and none is given as a value."], "on_the_method": {"known_error": "None applies, since it gives no value."}}, "run_times": {"this_property": ["The learned potential PET-OMat, first guess at the structure, which DFT may not use (24 atoms): 15 s on 4 vCPUs (AMD EPYC).", "The learned potential PET-OMat, screening and relaxations of candidate slabs, 3 runs (at most 128 atoms): from 3.2 min (1 face) to 15 min (15 faces) on 16 vCPUs, summing to 23 min.", "r²SCAN relaxation in a fixed cell, 8 runs (cell with vacuum): from 23 s (72 atoms, 9 k-points, 6 steps) to 3.2 min (192 atoms, 3 k-points, 7 steps) on 16 vCPUs, summing to 11 min.", "r²SCAN single point, 11 runs (cell with vacuum): from 9 s (48 atoms, 9 k-points) to 1.9 min (192 atoms, 3 k-points) on 16 vCPUs, summing to 7.6 min.", "r²SCAN single point, 3 runs (24 atoms): from 14 s (33 k-points) to 17 s (36 k-points) on 4 vCPUs (Intel Xeon), summing to 47 s.", "r²SCAN single point with band energies, 4 runs (cell with vacuum): from 28 s (72 atoms, 9 k-points, bands at 20 k-points) to 4.2 min (192 atoms, 3 k-points, bands at 11 k-points) on 16 vCPUs (AMD EPYC), summing to 7.6 min.", "r²SCAN single point with band energies (24 atoms, 3×3×3 k-mesh, bands at 1 k-point): 12 s on 4 vCPUs (Intel Xeon).", "HSE06 single point with band energies (24 atoms, 3×3×3 k-mesh, bands at 1 k-point): 9 s on 16 vCPUs (AMD EPYC).", "HSE06 single point, 3 runs (cell with vacuum): from 17 s (48 atoms, 4 k-points) to 1.8 min (120 atoms, 2 k-points) on 16 vCPUs (AMD EPYC), summing to 2.4 min.", "Together these used 14 vCPU-hours.", "These runs were for 4 cuts of its faces together."]}}